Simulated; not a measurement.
{"formula": "CaTeO4", "space_group": "Pbcn", "property": "Seebeck coefficient against doping and temperature", "of": {"carriers": "holes"}, "method": {"name": "Boltzmann equation at a constant relaxation time, on HSE06's bands with spin–orbit coupling, as our own script fitted them to its levels and r²SCAN's", "program": "The DFT code and BoltzTraP2 26.3.1", "known_error": "In our only tests with gaps over 1 eV in r²SCAN, on three oxides and TiCoSb, whose gaps reach 2.2 eV, it fell short of all 14 measured coefficients, typically by a third. Our checks add no k-points between the lines that a note describes, so a value can occasionally be off by several times what they show, above all where many bands cross near an edge, as in a supercell."}, "notes": ["Each mass is that of one parabolic band with as many holes and the same conductivity or Seebeck coefficient.", "While one sign of carrier conducts, the coefficient depends on how the relaxation time changes with energy, and not on its length. The second set of values has scattering in proportion to the density of states, which in doped crystals missed measurements by more, nearly always falling short, and sometimes had the wrong sign.", "Doping only moves the Fermi level in the static crystal's bands, which is crude at 10²¹ per cm³. Phonon drag and polarons are left out, and whether the crystal can be so doped or so heated isn't calculated.", "The remaining notes are on the crystal's structure and ground state.", "The gap in r²SCAN is typically 20 to 30% too narrow, by our tests."], "caution": "Some of these results are doubtful; see the notes after them.", "structure": {"cell": {"a": 5.233, "b": 12.689, "c": 5.005}, "sites": [["Ca", "4c", 0, 0.1697, 0.25], ["Te", "4c", 0, 0.4278, 0.25], ["O", "8d", 0.2021, 0.4559, 0.572], ["O", "8d", 0.2198, 0.327, 0.1159]], "relaxed_in": "r²SCAN", "starting_structure": "a calculated one from the Materials Project"}, "values": {"net_doping_per_cm3": [1e+18, 1e+19, 1e+20, 1e+21], "seebeck_coefficient_microvolt_per_K": {"300 K": [705, 507, 312, 138], "600 K": [804, 606, 408, 217], "900 K": [854, 656, 458, 262]}, "seebeck_coefficient_with_scattering_by_density_of_states_microvolt_per_K": {"300 K": [634, 436, 242, 73], "600 K": [737, 539, 341, 152], "900 K": [799, 601, 403, 210]}, "seebeck_coefficient_by_axis_microvolt_per_K": {"a": {"300 K": [704, 505, 310, 132], "600 K": [796, 598, 400, 208], "900 K": [844, 645, 447, 251]}, "b": {"300 K": [663, 465, 272, 123], "600 K": [826, 628, 432, 253], "900 K": [null, null, null, null]}, "c": {"300 K": [715, 517, 322, 151], "600 K": [816, 618, 420, 229], "900 K": [866, 668, 469, 274]}}, "conductivity_over_relaxation_time_1e18_per_ohm_m_s": {"300 K": [0.0058, 0.058, 0.57, 4.8], "600 K": [0.0034, 0.034, 0.34, 3.1], "900 K": [0.0024, 0.024, 0.23, 2.2]}, "conductivity_over_relaxation_time_by_axis_1e18_per_ohm_m_s": {"a": {"300 K": [0.011, 0.11, 1.1, 9.4], "600 K": [0.0065, 0.065, 0.64, 5.7], "900 K": [0.0043, 0.042, 0.42, 3.9]}, "b": {"300 K": [0.00073, 0.0072, 0.068, 0.42], "600 K": [0.00039, 0.0039, 0.038, 0.35], "900 K": [null, null, null, null]}, "c": {"300 K": [0.0053, 0.053, 0.52, 4.6], "600 K": [0.0034, 0.034, 0.34, 3.1], "900 K": [0.0025, 0.025, 0.25, 2.4]}}, "fermi_level_below_the_valence_band_top_eV": {"300 K": [-0.15, -0.09, -0.03, 0.05], "600 K": [-0.37, -0.25, -0.13, -0.01], "900 K": [-0.62, -0.44, -0.26, -0.08]}, "conductivity_mass_in_electron_masses": {"300 K": [4.8, 4.8, 4.9, 5.9], "600 K": [8.2, 8.2, 8.3, 9.2], "900 K": [12, 12, 12, 13]}, "seebeck_mass_in_electron_masses": {"300 K": [5.2, 5.2, 5.2, 5.4], "600 K": [5.5, 5.5, 5.5, 5.5], "900 K": [5.4, 5.4, 5.4, 5.4]}, "highest_power_factor_over_relaxation_time_1e10_W_per_m_K2_s": {"300 K": 9.3, "600 K": 14, "900 K": 15}, "doping_at_that_power_factor_per_cm3": {"300 K": 7e+20, "600 K": 1e+21, "900 K": 1e+21}, "seebeck_coefficient_at_that_power_factor_microvolt_per_K": {"300 K": 158, "600 K": 217, "900 K": 262}, "gap_of_these_bands_eV": 4.36}, "ground_state": {"method": "r²SCAN", "program": "dft", "energy_above_hull_meV_per_atom": 0, "magnetic_order": "none"}, "notes_on_the_results": {"notes": ["The bands are r²SCAN's, corrected by a fit to HSE06's own levels at 36 k-points. Near the edges the fit misses a point that is left out of it by about 3 meV, on average.", "The bands have a gap of 4.36 eV, against a gap of 3.22 eV in r²SCAN with spin–orbit coupling.", "The sums count the calculated bands' states within 1.2 eV of the band edges, with BoltzTraP2's limit on the Fermi function's argument (fd._FD_XMAX) set to 60. For the second set, our script finds the mean squared velocity at each energy in bins of 0.005 meV, on up to eight randomly shifted k-meshes.", "BoltzTraP2 interpolated the bands from 450 k-points that symmetry leaves distinct, and misses further points near the edges by about 1 meV. The crystal's lattice planes lie up to 12.7 Å apart, so each k-point near a band edge was put on a line of 16 across the zone, at right angles to those planes. As a check, the sums were repeated with lines of half as many, and with a Fourier series that is smoother from one line to the next, each time with other random shifts. That changes the given tables of Seebeck coefficients and conductivities by 5% or less, with a coefficient's size taken as at least 86 μV/K and at most 500. Any that it changes by over 5%, or doesn't give, is null, as is an axis's coefficient wherever its conductivity is. So is any mass or power factor that rests on one, or itself changes by over 10%, or whose best doping isn't settled.", "The values without an axis are for grains of all orientations side by side. It can conduct under 5% as well along b as it does at best, so the coefficient there is of little use.", "The highest power factor is sought among the dopings of 10¹⁷ to 10²¹ per cm³ that give the coefficient the carriers' own sign, and leave the Fermi level within 0.5 eV of the gap. At 600 and 900 K it is still rising at one of those limits.", "The remaining notes are on the crystal's structure and ground state.", "Learned potentials relaxed some other structures of this formula and put them higher, and DFT didn't calculate them, so one may still be lower."]}, "run_times": {"this_property": ["r²SCAN+SOC single point with band energies, 9 runs (24 atoms, 32 k-points): from 20 s (bands at 6 k-points) to 2.3 min (bands at 73 k-points) on 16 vCPUs, summing to 9.2 min.", "Gaussian-process model of a hybrid's correction to the bands, 3 runs: 2 s each on 4 vCPUs, summing to 6 s.", "HSE06+SOC single point with band energies, 4 runs (24 atoms, 12 k-points, light settings): from 87 s (bands at 6 k-points) to 1.9 min (bands at 9 k-points) on 32 vCPUs (AMD EPYC), summing to 6.8 min.", "BoltzTraP2, band interpolation and Boltzmann transport, 3 runs (24 atoms, 18 bands): from 35 s (244 irreducible k-points) to 69 s (450 irreducible k-points) on 4 vCPUs (AMD EPYC), summing to 2.8 min.", "Together these used 6.3 vCPU-hours."]}}